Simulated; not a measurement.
{"series": "A free film of a compound in the phase polar orthorhombic (Pca2₁) with (100) faces, 6 layers of cations thick, at -1.5% biaxial strain, bare", "what_changes": "the compound", "about": "These values are gathered from the members' own records, and the series may have further members that aren't given here. A pair of members is compared in the methods that have both. The methods disagree on it if two put it in opposite orders, each by more than any stated margin, and it's otherwise too close to tell if one is within that margin. Signs are counted likewise. A percentage is null where the mean size is within the margin. Agreement between methods doesn't show that they're right.", "quantities": [{"quantity": "the mean surface energy of its two faces, in J/m²", "methods_and_checks": ["Single points, in VASP unless another code is named, on r²SCAN+rVV10 structures that the learned potential PET-MAD searched, at 0 K with static nuclei. One-shot HSE06 is HSE06's energy and levels on r²SCAN+rVV10's orbitals, without self-consistency. r²SCAN+rVV10's bare surface energies, as means over Wulff shapes, against 17 measured on oxides, nearly all by calorimetry on powders: 28% off on average (our mark is 25%), and 7 are too large in size; the changes between them are 79% off (mark 50%), and 37 of 49 go the right way. This missed our marks. The measurements disagree too: monoclinic ZrO2 has 3.45 J/m² by its heat of solution (Radha et al., 2009), and 1.93 by that of adsorbing water (Drazin and Castro, 2015). r²SCAN+rVV10's shifts of the outer atoms, against 18 from diffraction on TiO2, Al2O3, MgO and ZnO: 64% off on average (our mark is 40%), and 12 are too large in size; 16 of 18 have the right sign. This missed our marks. A search with twice the effort, from another seed, found a lower form, by over 0.02 J/m², in 0 of 40 bare films that keep their phase. The largest gain was 0.00 J/m², or 0% of their mean surface energy. The records give the forms so found, but a film with no such start may have missed as much."], "members": [{"member": "HfO2", "r²SCAN+rVV10": 2.014, "r²SCAN": 1.719, "PBEsol": 1.651, "LDA": 1.937, "one-shot HSE06": 1.543, "HSE06": 1.535}, {"member": "ZrO2", "r²SCAN+rVV10": 1.802, "r²SCAN": 1.53, "PBEsol": 1.481, "LDA": 1.769, "one-shot HSE06": 1.386, "HSE06": 1.387}, {"member": "Hf0.5Zr0.5O2", "r²SCAN+rVV10": 1.905, "r²SCAN": 1.623, "PBEsol": 1.564, "LDA": 1.848, "one-shot HSE06": 1.464, "HSE06": 1.461}], "agreement": {"margin": 0.02, "all methods": {"on_each_member's_sign": {"agree": 3, "disagree": 0}, "on_each_pair's_order": {"agree": 3, "disagree": 0}}, "r²SCAN against r²SCAN+rVV10": {"on_each_member's_sign": {"agree": 3, "disagree": 0}, "on_each_pair's_order": {"agree": 3, "disagree": 0}, "mean_difference": -0.283, "mean_absolute_difference_as_percent_of_the_mean_size": 14.8, "mean_absolute_difference_in_changes_between_members_as_percent_of_their_mean_size": 10.8}, "PBEsol against r²SCAN+rVV10": {"on_each_member's_sign": {"agree": 3, "disagree": 0}, "on_each_pair's_order": {"agree": 3, "disagree": 0}, "mean_difference": -0.342, "mean_absolute_difference_as_percent_of_the_mean_size": 17.9, "mean_absolute_difference_in_changes_between_members_as_percent_of_their_mean_size": 19.8}, "LDA against r²SCAN+rVV10": {"on_each_member's_sign": {"agree": 3, "disagree": 0}, "on_each_pair's_order": {"agree": 3, "disagree": 0}, "mean_difference": -0.0557, "mean_absolute_difference_as_percent_of_the_mean_size": 2.9, "mean_absolute_difference_in_changes_between_members_as_percent_of_their_mean_size": 20.8}, "one-shot HSE06 against r²SCAN+rVV10": {"on_each_member's_sign": {"agree": 3, "disagree": 0}, "on_each_pair's_order": {"agree": 3, "disagree": 0}, "mean_difference": -0.443, "mean_absolute_difference_as_percent_of_the_mean_size": 23.2, "mean_absolute_difference_in_changes_between_members_as_percent_of_their_mean_size": 25.9}, "HSE06 against r²SCAN+rVV10": {"on_each_member's_sign": {"agree": 3, "disagree": 0}, "on_each_pair's_order": {"agree": 3, "disagree": 0}, "mean_difference": -0.446, "mean_absolute_difference_as_percent_of_the_mean_size": 23.4, "mean_absolute_difference_in_changes_between_members_as_percent_of_their_mean_size": 30.2}}}, {"quantity": "the film's energy over the compound's usual crystal, in meV per cation", "methods_and_checks": ["Single points, in VASP unless another code is named, on r²SCAN+rVV10 structures that the learned potential PET-MAD searched, at 0 K with static nuclei. One-shot HSE06 is HSE06's energy and levels on r²SCAN+rVV10's orbitals, without self-consistency. r²SCAN+rVV10's bare surface energies, as means over Wulff shapes, against 17 measured on oxides, nearly all by calorimetry on powders: 28% off on average (our mark is 25%), and 7 are too large in size; the changes between them are 79% off (mark 50%), and 37 of 49 go the right way. This missed our marks. The measurements disagree too: monoclinic ZrO2 has 3.45 J/m² by its heat of solution (Radha et al., 2009), and 1.93 by that of adsorbing water (Drazin and Castro, 2015). r²SCAN+rVV10's shifts of the outer atoms, against 18 from diffraction on TiO2, Al2O3, MgO and ZnO: 64% off on average (our mark is 40%), and 12 are too large in size; 16 of 18 have the right sign. This missed our marks. A search with twice the effort, from another seed, found a lower form, by over 0.02 J/m², in 0 of 40 bare films that keep their phase. The largest gain was 0.00 J/m², or 0% of their mean surface energy. The records give the forms so found, but a film with no such start may have missed as much."], "members": [{"member": "HfO2", "r²SCAN+rVV10": 579.5, "r²SCAN": 528.6, "PBEsol": 501.6, "LDA": 543.1, "one-shot HSE06": 490.5, "HSE06": 489.1}, {"member": "ZrO2", "r²SCAN+rVV10": 522.4, "r²SCAN": 473.7, "PBEsol": 449.7, "LDA": 495.1, "one-shot HSE06": 441.5, "HSE06": 442.2}, {"member": "Hf0.5Zr0.5O2", "r²SCAN+rVV10": 549.3, "r²SCAN": 499.7, "PBEsol": 474.4, "LDA": 517.0, "one-shot HSE06": 464.8, "HSE06": 464.4}], "agreement": {"margin": 3.0, "all methods": {"on_each_member's_sign": {"agree": 3, "disagree": 0}, "on_each_pair's_order": {"agree": 3, "disagree": 0}}, "r²SCAN against r²SCAN+rVV10": {"on_each_member's_sign": {"agree": 3, "disagree": 0}, "on_each_pair's_order": {"agree": 3, "disagree": 0}, "mean_difference": -49.7, "mean_absolute_difference_as_percent_of_the_mean_size": 9.0, "mean_absolute_difference_in_changes_between_members_as_percent_of_their_mean_size": 3.9}, "PBEsol against r²SCAN+rVV10": {"on_each_member's_sign": {"agree": 3, "disagree": 0}, "on_each_pair's_order": {"agree": 3, "disagree": 0}, "mean_difference": -75.2, "mean_absolute_difference_as_percent_of_the_mean_size": 13.7, "mean_absolute_difference_in_changes_between_members_as_percent_of_their_mean_size": 9.1}, "LDA against r²SCAN+rVV10": {"on_each_member's_sign": {"agree": 3, "disagree": 0}, "on_each_pair's_order": {"agree": 3, "disagree": 0}, "mean_difference": -32.0, "mean_absolute_difference_as_percent_of_the_mean_size": 5.8, "mean_absolute_difference_in_changes_between_members_as_percent_of_their_mean_size": 15.9}, "one-shot HSE06 against r²SCAN+rVV10": {"on_each_member's_sign": {"agree": 3, "disagree": 0}, "on_each_pair's_order": {"agree": 3, "disagree": 0}, "mean_difference": -84.8, "mean_absolute_difference_as_percent_of_the_mean_size": 15.4, "mean_absolute_difference_in_changes_between_members_as_percent_of_their_mean_size": 14.2}, "HSE06 against r²SCAN+rVV10": {"on_each_member's_sign": {"agree": 3, "disagree": 0}, "on_each_pair's_order": {"agree": 3, "disagree": 0}, "mean_difference": -85.2, "mean_absolute_difference_as_percent_of_the_mean_size": 15.5, "mean_absolute_difference_in_changes_between_members_as_percent_of_their_mean_size": 17.9}}}, {"quantity": "the film's gap, in eV", "methods_and_checks": ["Single points, in VASP unless another code is named, on r²SCAN+rVV10 structures that the learned potential PET-MAD searched, at 0 K with static nuclei. One-shot HSE06 is HSE06's energy and levels on r²SCAN+rVV10's orbitals, without self-consistency. The crystals' ionisation energies in HSE06, one-shot or self-consistent, against 9 from photoemission on oxides and GaN: 7% off on average (our mark is 10%), and 3 are too large in size; the changes between them are 71% off (mark 50%), and 24 of 27 go the right way. This missed our marks. A search with twice the effort, from another seed, found a lower form, by over 0.02 J/m², in 0 of 40 bare films that keep their phase. The largest gain was 0.00 J/m², or 0% of their mean surface energy. The records give the forms so found, but a film with no such start may have missed as much. One-shot gaps are wider than self-consistent ones by 10% in TiO2, 32% in CeO2, and within 5% of them in our other compounds that had both."], "members": [{"member": "HfO2", "r²SCAN+rVV10": 4.38, "one-shot HSE06": 5.62, "HSE06": 5.51}, {"member": "ZrO2", "r²SCAN+rVV10": 4.13, "one-shot HSE06": 5.34, "HSE06": 5.23}, {"member": "Hf0.5Zr0.5O2", "r²SCAN+rVV10": 3.98, "one-shot HSE06": 5.21, "HSE06": 5.11}], "agreement": {"margin": 0.05, "all methods": {"on_each_member's_sign": {"agree": 3, "disagree": 0}, "on_each_pair's_order": {"agree": 3, "disagree": 0}}, "one-shot HSE06 against r²SCAN+rVV10": {"on_each_member's_sign": {"agree": 3, "disagree": 0}, "on_each_pair's_order": {"agree": 3, "disagree": 0}, "mean_difference": 1.23, "mean_absolute_difference_as_percent_of_the_mean_size": 29.5, "mean_absolute_difference_in_changes_between_members_as_percent_of_their_mean_size": 7.5}, "HSE06 against r²SCAN+rVV10": {"on_each_member's_sign": {"agree": 3, "disagree": 0}, "on_each_pair's_order": {"agree": 3, "disagree": 0}, "mean_difference": 1.12, "mean_absolute_difference_as_percent_of_the_mean_size": 26.9, "mean_absolute_difference_in_changes_between_members_as_percent_of_their_mean_size": 7.5}}}, {"quantity": "the crystal's ionisation energy through the film's faces, as their mean, in eV", "methods_and_checks": ["Single points, in VASP unless another code is named, on r²SCAN+rVV10 structures that the learned potential PET-MAD searched, at 0 K with static nuclei. One-shot HSE06 is HSE06's energy and levels on r²SCAN+rVV10's orbitals, without self-consistency. The crystals' ionisation energies in HSE06, one-shot or self-consistent, against 9 from photoemission on oxides and GaN: 7% off on average (our mark is 10%), and 3 are too large in size; the changes between them are 71% off (mark 50%), and 24 of 27 go the right way. This missed our marks. A search with twice the effort, from another seed, found a lower form, by over 0.02 J/m², in 0 of 40 bare films that keep their phase. The largest gain was 0.00 J/m², or 0% of their mean surface energy. The records give the forms so found, but a film with no such start may have missed as much. One-shot gaps are wider than self-consistent ones by 10% in TiO2, 32% in CeO2, and within 5% of them in our other compounds that had both."], "members": [{"member": "HfO2", "r²SCAN+rVV10": 8.14, "one-shot HSE06": 8.9, "HSE06": 8.9}, {"member": "ZrO2", "r²SCAN+rVV10": 7.89, "one-shot HSE06": 8.64, "HSE06": 8.65}, {"member": "Hf0.5Zr0.5O2", "r²SCAN+rVV10": 7.99, "one-shot HSE06": 8.74, "HSE06": 8.75}], "agreement": {"margin": 0.05, "all methods": {"on_each_member's_sign": {"agree": 3, "disagree": 0}, "on_each_pair's_order": {"agree": 3, "disagree": 0}}, "one-shot HSE06 against r²SCAN+rVV10": {"on_each_member's_sign": {"agree": 3, "disagree": 0}, "on_each_pair's_order": {"agree": 3, "disagree": 0}, "mean_difference": 0.753, "mean_absolute_difference_as_percent_of_the_mean_size": 9.4, "mean_absolute_difference_in_changes_between_members_as_percent_of_their_mean_size": 4.0}, "HSE06 against r²SCAN+rVV10": {"on_each_member's_sign": {"agree": 3, "disagree": 0}, "on_each_pair's_order": {"agree": 3, "disagree": 0}, "mean_difference": 0.76, "mean_absolute_difference_as_percent_of_the_mean_size": 9.5, "mean_absolute_difference_in_changes_between_members_as_percent_of_their_mean_size": 0.0}}}, {"quantity": "the mean surface stress, in N/m", "methods_and_checks": ["Single points, in VASP unless another code is named, on r²SCAN+rVV10 structures that the learned potential PET-MAD searched, at 0 K with static nuclei. One-shot HSE06 is HSE06's energy and levels on r²SCAN+rVV10's orbitals, without self-consistency. It hasn't been checked against measurements. A search with twice the effort, from another seed, found a lower form, by over 0.02 J/m², in 0 of 40 bare films that keep their phase. The largest gain was 0.00 J/m², or 0% of their mean surface energy. The records give the forms so found, but a film with no such start may have missed as much."], "members": [{"member": "HfO2", "r²SCAN+rVV10": 0.95}, {"member": "ZrO2", "r²SCAN+rVV10": 0.37}, {"member": "Hf0.5Zr0.5O2", "r²SCAN+rVV10": 0.6}]}, {"quantity": "the polar shift in the film's middle, as a percentage of the crystal's", "methods_and_checks": ["Single points, in VASP unless another code is named, on r²SCAN+rVV10 structures that the learned potential PET-MAD searched, at 0 K with static nuclei. One-shot HSE06 is HSE06's energy and levels on r²SCAN+rVV10's orbitals, without self-consistency. It hasn't been checked against measurements. A search with twice the effort, from another seed, found a lower form, by over 0.02 J/m², in 0 of 40 bare films that keep their phase. The largest gain was 0.00 J/m², or 0% of their mean surface energy. The records give the forms so found, but a film with no such start may have missed as much."], "members": [{"member": "HfO2", "r²SCAN+rVV10": 88.0}, {"member": "ZrO2", "r²SCAN+rVV10": 83.0}, {"member": "Hf0.5Zr0.5O2", "r²SCAN+rVV10": 86.0}]}]}